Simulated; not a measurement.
{"material": "amorphous Sn₅₂Si₂₆Zn₂₂ oxide", "nominal_atomic_percent": {"O": 64.03, "Si": 9.35, "Sn": 18.71, "Zn": 7.91}, "how_its_cells_were_made": "The learned potential PET-MAD-S 1.6 cooled 6 melts of about 102 atoms (starting temperature 3500 to 3800 K) at 77 to 84 K/ps, with its pressure corrected to DFT's, to 45% of their starting temperature, and then to 300 K in a few ps. VASP, in r²SCAN+rVV10 without spin, then relaxed each glass's atoms and volume at 0 K. Springs kept the hot anions from pairing. So fast a quench leaves more disorder than a real glass has, and the composition may really crystallise or unmix.", "cell": "Number 5 of 6. One cell's values scatter about the glass's.", "atoms_in_the_cell": {"O": 64, "Si": 9, "Sn": 19, "Zn": 8}, "structure": {"method": "A learned potential's quench, last relaxed in r²SCAN+rVV10 by our DFT code.", "cubic_cell_side_angstrom": 10.832, "positions_angstrom": {"O": [[9.27, 9.3, 1.09], [6.98, 10.43, 8.2], [0.21, 0.34, 2.02], [7.47, 7.56, 3.32], [8.57, 6.94, 10.82], [9.43, 2.41, 1.39], [10.29, 0.46, 10.04], [7.14, 4.74, 10.56], [8.94, 8.72, 8.95], [5.14, 1.33, 3.49], [1.82, 5.7, 1.88], [8.34, 5.07, 1.91], [0.6, 6.41, 4.74], [5.21, 1.58, 8.83], [7.64, 0.71, 10.43], [0.6, 8.17, 9.56], [0.98, 8.27, 2.17], [10.37, 3.05, 8.75], [10.53, 7.36, 7.21], [7.83, 6.53, 6.05], [1.0, 2.9, 10.74], [9.78, 9.49, 4.12], [6.16, 0.49, 5.77], [5.75, 8.82, 6.41], [7.69, 0.1, 2.4], [0.14, 3.49, 3.2], [3.42, 6.59, 9.17], [5.09, 10.71, 0.91], [1.65, 8.95, 5.11], [4.46, 9.38, 9.17], [4.91, 4.83, 3.17], [1.21, 5.1, 9.16], [3.03, 7.73, 0.61], [8.19, 9.69, 6.05], [3.32, 7.37, 3.2], [9.95, 4.82, 10.65], [0.58, 0.53, 5.08], [5.73, 2.68, 0.7], [3.14, 1.49, 10.54], [2.77, 10.44, 3.02], [2.35, 8.65, 7.53], [10.73, 9.96, 7.53], [5.81, 6.6, 1.42], [0.28, 3.26, 6.26], [5.52, 9.16, 3.33], [5.16, 5.29, 7.41], [2.48, 5.63, 6.88], [4.12, 4.6, 0.53], [1.88, 10.12, 10.68], [8.47, 1.87, 4.54], [2.66, 4.38, 4.48], [6.75, 7.2, 8.84], [6.97, 3.1, 2.92], [4.65, 2.77, 5.84], [2.06, 1.03, 7.93], [6.87, 8.89, 10.79], [2.68, 2.4, 2.23], [9.25, 1.46, 7.1], [8.72, 4.16, 7.09], [6.74, 4.21, 5.36], [3.52, 0.09, 5.95], [9.21, 4.74, 4.6], [5.0, 6.59, 5.2], [3.39, 3.82, 8.62]], "Si": [[6.72, 10.08, 6.66], [2.69, 5.28, 8.5], [8.52, 5.35, 0.29], [7.78, 7.93, 9.81], [10.43, 8.54, 8.32], [8.12, 4.93, 5.79], [0.23, 4.02, 9.85], [2.27, 7.26, 1.99], [9.85, 3.0, 7.23]], "Sn": [[1.68, 10.42, 6.59], [0.85, 9.88, 3.45], [6.37, 2.28, 4.76], [9.44, 0.29, 5.36], [4.39, 2.93, 10.1], [5.8, 10.67, 9.89], [0.64, 4.48, 4.79], [8.95, 3.42, 3.02], [3.09, 4.27, 2.41], [5.3, 7.13, 3.31], [2.71, 8.59, 9.57], [4.36, 10.51, 4.22], [7.43, 9.01, 1.95], [1.45, 7.31, 6.25], [9.17, 0.5, 0.97], [6.19, 4.47, 1.52], [6.05, 6.98, 7.02], [1.35, 1.06, 9.79], [4.33, 4.72, 5.67]], "Zn": [[6.19, 1.21, 1.82], [0.22, 9.02, 0.46], [3.28, 0.43, 1.33], [0.79, 2.22, 1.87], [4.48, 6.51, 10.82], [8.73, 0.49, 8.79], [4.07, 1.51, 7.26], [8.63, 8.04, 4.86]]}}, "density": {"method": "The volume that VASP's r²SCAN+rVV10 gave after the learned potential's quench.", "known_error": "It was 4% from the measured density (root mean square) in 45 oxide glasses and dense films.", "g_per_cm3": 5.3}, "thermal_conductivity": {"method": "Calculated by the harmonic theory of Allen and Feldman, in r²SCAN+rVV10 without spin, by our plane-wave PAW DFT code. That relaxed the cell's atoms again at its volume, to 0.003 eV/Å, and found its force constants by perturbation theory, at 500 eV and Γ. They were interpolated to 4×4×4 wavevectors, with the long-ranged forces of the Born charges. A mode's diffusivity sums its couplings to the others by the heat flux, and we gave that sum's delta function a Gaussian's standard deviation of 1.2 meV, which is four spacings of the lower half of the modes. The modes have Bose–Einstein statistics, and the structure is frozen at every temperature. Anharmonicity, the long free paths of sound waves, any electrons' heat and a film's interfaces are left out.", "known_error": "It usually reads low, and it failed its check on films. For about 55 bulk oxide glasses at room temperature, it gave a median 0.8 of the measured value, and 0.65 to 1.1 for eight in ten. About a quarter of those were measured as diffusivities, which we multiplied by our own heat capacities. For 19 oxide and nitride films the median was 0.8 too, but that range was 0.5 to 1.6, and it predicted the changes between one laboratory's films no better than assuming none. In–Zn and In–Ga–Zn oxides read 0.45 to 0.75, and no oxide of Hf or Zr could be checked. Other temperatures are nearly unchecked, and the cold values can be much lower still, as Si₃N₄'s was at 100 K.", "cautions": ["Some of these results are doubtful; see the notes after them."], "at_300_k_w_per_m_k": 0.712, "along_x_y_and_z_at_300_k_w_per_m_k": [0.72, 0.669, 0.748], "by_temperature_w_per_m_k": {"100 K": 0.414, "150 K": 0.536, "200 K": 0.618, "250 K": 0.673, "300 K": 0.712, "400 K": 0.762, "500 K": 0.789, "600 K": 0.806}, "notes_on_the_results": {"cautions": ["In this cell, some interpolated modes away from Γ are imaginary, and are left out."]}}, "dielectric_response": {"method": "Perturbation theory in r²SCAN+rVV10 by our DFT code, on a shifted 2×2×2 mesh, with the ions' part from the harmonic modes at Γ. One soft mode can dominate that part in a cell.", "known_error": "These weren't themselves checked against measurements. In 356 oxide cells both constants were a median 2% above those of a method in VASP, whose static constant erred by about 25% against measured oxides. That one was 1.6 to 1.8 times too high for five of nine films with much La or Zr, and only 0.4 to 0.6 of the four highest measured constants, those of Nb₂O₅, SrTa₂O₆, LaLuO₃ and a bismuth borate.", "electronic_dielectric_constant": 3.62, "static_dielectric_constant": 16.0, "mean_born_charges_e": {"O": -1.92, "Si": 3.43, "Sn": 3.92, "Zn": 2.21}}, "run_times": ["r²SCAN+rVV10 relaxation, perturbation theory with a field and Allen–Feldman sums in our DFT code (100 atoms): 660 s on 16 vCPUs (AMD EPYC)."]}